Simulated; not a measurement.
{"formula": "Ca3Rh2Zn", "space_group": "R-3c", "property": "optical response and colour of a metal", "method": {"name": "r²SCAN", "program": "dft", "known_error": "In our tests on 21 metals, its reflectance near 633 nm missed the measured one by 4 percentage points in the median, but by 19 to 28 in copper, TiN and AuAl₂, and in an earlier test by 38 in VN."}, "notes": ["The spectrum is that of independent particles, without local fields or spin–orbit coupling. The free electrons' damping isn't calculated, but taken as 0.1 eV. The transitions between bands are smeared by 0.1 eV, and their lifetimes, which would smooth peaks and dips, are left out.", "The lowest plasmon is taken as the first energy at which ε₁ rises through zero with an ε₂ under 2, or under 5 if that zero is sharp. The strongest peak of energy loss can lie far higher. Over 8 eV ε₁ often grazes zero, so the plasmon can be many eV wide, and another zero could have counted. Its energy hasn't been tested against measurement."], "structure": {"cell": {"a": 8.227, "c": 14.832}, "sites": [["Ca", "18e", 0.3191, 0, 0.25], ["Rh", "12c", 0, 0, 0.1625], ["Zn", "6b", 0, 0, 0]], "relaxed_in": "r²SCAN", "starting_structure": "a calculated one from the Alexandria database"}, "values": {"unscreened_plasma_energy_of_free_electrons_eV": 3.85, "least_unscreened_plasma_energy_over_polarisations_eV": 2.5, "polarisation_of_plasmon_and_onset": "along c", "lowest_plasmon_eV": 9.17, "interband_onset_eV": null, "reflectance_percent": {"450 nm": 46, "550 nm": 50, "633 nm": 51, "650 nm": 51}, "permittivity_at_633_nm": {"ε1": -2.5, "ε2": 12}, "interband_ε2": {"0.5 eV": 18, "0.75 eV": 10, "1 eV": 13, "1.25 eV": 11, "1.5 eV": 14, "2 eV": 12, "3 eV": 7.9, "5 eV": 3.6}, "plasmonic_quality_−ε1/ε2_at_633_nm": 0.2, "colour_CIELAB": {"L*": 76, "a*": -1, "b*": 4, "C*": 4}, "sunlight_absorbed_by_an_opaque_piece_percent": 48, "daylight_through_a_10_nm_film_percent": 34, "width_of_hyperbolic_range_eV": 0.0, "absorption_of_a_small_sphere_in_water_um2_per_um3": {"400 to 700 nm": 21, "700 to 1350 nm": 6.5}, "mean_interband_ε2_from_800_to_2500_nm": 12}, "ground_state": {"method": "r²SCAN", "program": "dft", "energy_above_hull_meV_per_atom": 79, "magnetic_order": "none"}, "notes_on_the_results": {"notes": ["A reflectance is a flat surface's at normal incidence, and the colour is that of its mirror reflection in daylight. They and ε are means over polarisations. The film is free-standing, and the sunlight is AM1.5G. The sphere is far smaller than the wavelength, and a value for a range is a mean over photon energy.", "The crystal is so anisotropic that the film is calculated from the whole tensor of ε, and not from its mean. The film's value is the daylight that passes through flat grains which are much wider than the wavelength, averaged over all their orientations, for unpolarised light that falls face on. A single crystal 10 nm thick would pass 33 to 38%, depending on its orientation. A film whose grains are far smaller than its thickness would pass 35%, by Bruggeman's effective medium. We haven't tested either model of the grains against a measured film, and grains of a size between them can give a value outside both.", "The free electrons' plasma energy is 3.85 eV (2.5 across c and 5.7 along c). The plasmon is given for light polarised along c, where the crystal conducts best. With the transitions between bands, the lowest plasmon lies at 9.17 eV, where that polarisation's ε₁ rises through zero and ε₂, with the free electrons' part, is 0.79.", "Up to 8 eV, the mean ε₂ of the transitions between bands has a local peak of 16 at 1.7 eV. For light polarised along c, the ε₂ of the transitions between bands is already over 1 at 0.3 eV, the lowest energy that is looked at, so no onset is given. A clear window, in which it stays under 1 just above the plasmon, is looked for only where the plasmon lies under 5 eV.", "At 633 nm, by axis, ε is 3.7 + 11i across c and −15 + 15i along c. Depending on the polarisation, it reflects 40% across c and 73% along c, a contrast of 33 points.", "Between 0.5 and 5 eV, a small sphere of it in water absorbs with its most prominent peak at 4.84 eV, where its cross-section for each volume is 119 μm² per μm³ and ε is −2.7 + 2.6i for the polarisation that absorbs most. The sphere's plasmon needs ε₁ near −3.5 and a small ε₂.", "From 0.73 eV to 3.79 eV, ε₁ is negative for one polarisation and positive for another, and that is the widest of several such stretches. But to count as hyperbolic it has to be larger in size than ε₂ in both, and no such range is 0.05 eV wide. Within that stretch it comes nearest at 1.40 eV, where ε is 7.8 + 11i across c and −13 + 17i along c."]}, "run_times": {"this_property": ["r²SCAN single point with independent-particle optics (12 atoms, 243 k-points, 208 bands, k·p interpolation between the k-points): 2.3 min on 4 vCPUs (AMD EPYC)."]}}